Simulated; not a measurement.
{"material": "amorphous As₅₀Se₃₄Te₁₆", "family": "infrared chalcogenide glasses", "design": {"base": "As", "second": "Te", "second_percent": 16, "third": "Se", "third_percent": 34, "fourth": null, "fourth_percent": 0}, "nominal_atomic_percent": {"As": 50.0, "Se": 34.0, "Te": 16.0}, "method": "One cell of this glass, which learned potentials quenched from the melt and DFT then relaxed. One cell's values scatter about the glass's. The melts were cooled under a load, which was chosen to bring six trial glasses near their measured densities. So fast a quench leaves more disorder than a real glass has, and the composition may really crystallise or unmix. VASP then calculated the cells in r²SCAN+rVV10 at one k-point, without spin. A cell counts as relaxed if no force is over 0.15 eV/Å. A learned potential proposes how the ions follow a strain or a field, and directions in which it slides are pinned. That can leave one cell's modulus a fifth too high. The moduli are Voigt's averages, an upper bound. Neighbours are counted within 0.4 Å of the sum of their covalent radii but not across four-membered rings, and their means are over the atoms. The mean bond length averages each kind of bond's median. The formation energy is from the elements' crystals and molecules, whose runs had their own cutoff and k-meshes, with no correction. The electrons' responses are plain r²SCAN's. The spectrum is of independent electrons on a finer mesh, with the empty bands raised by HSE06's shift. Tauc's line is fitted where α is 100,000 to 400,000 per cm. The index is at 1550 nm, from that spectrum alone. The index leaves out the defects' absorption, below the Tauc gap or under 0.25 eV in r²SCAN. A nearly gapless cell's index can be a fifth from the others'.", "check_against_measurements": {"summary": "Against measurements on chalcogenide films and glasses, this method's mean error, and its root-mean-square error in a change, were: density 3% low and 4% (32 cases, and 1 with no value); Young's modulus 14% low and 20% (32 cases); index 7% high and 11% (18 cases); dielectric constant κ 4% high and 24% (8 cases, and 2 with no value); Tauc gap 22% low and 29% (27 cases). Over amorphous materials of all sorts, they were 1% high and 2% for 50 bond lengths, and 1% high and 13% for 53 coordination numbers. Between like materials the Tauc gap did no better than predicting no change. There were too few cases to judge dielectric constant κ. No formation energy or thermal conductivity was compared.", "properties": {"density": {"bar": "met", "least_change_taken_as_resolved": "10%"}, "Young's modulus": {"bar": "missed, with an error in a change of 20%, against a bar of 13% and 44% for predicting no change", "least_change_taken_as_resolved": "22%"}, "refractive index": {"bar": "missed, with an error in a change of 11%, against a bar of 3.5% and 22% for predicting no change", "least_change_taken_as_resolved": "13%"}, "mean bond length": {"bar": "missed, with an error in a change of 2.7% among films, against a bar of 2% and 22% for predicting no change", "least_change_taken_as_resolved": "4%"}, "mean coordination number": {"bar": "missed, with an error in a change of 13% (15% among films), against a bar of 10% and 69% for predicting no change", "least_change_taken_as_resolved": "17%"}}, "failed": {"Tauc gap, between like materials": "an error in a change of 29%, against a bar of 9% and 24% for predicting no change"}}, "atoms_in_the_cell": {"As": 50, "Se": 34, "Te": 16}, "density_g_per_cm3": 4.79, "youngs_modulus_gpa": 18.878, "mean_coordination": 2.52, "mean_bond_length_angstrom": 2.505, "formation_energy_ev_per_atom": 0.036, "bulk_modulus_gpa": 13.03, "shear_modulus_gpa": 7.5, "failures": [], "structure_from_the_learned_potential": {"cubic_cell_side_angstrom": 14.246, "positions_angstrom": {"As": [[3.598, 8.577, 6.616], [7.63, 0.567, 1.083], [4.245, 5.233, 11.268], [8.099, 13.789, 11.737], [3.622, 2.865, 1.965], [8.403, 4.206, 9.758], [11.9, 9.869, 9.697], [13.792, 6.038, 10.057], [9.646, 10.937, 9.964], [3.414, 1.747, 11.842], [10.534, 0.037, 4.464], [13.654, 13.539, 2.09], [5.328, 4.201, 7.991], [4.127, 9.052, 4.271], [13.794, 10.132, 13.947], [13.435, 6.512, 13.485], [10.47, 2.849, 7.163], [12.398, 10.272, 2.26], [10.734, 5.949, 5.544], [0.689, 13.679, 6.921], [0.64, 3.912, 10.917], [8.161, 7.896, 0.512], [2.65, 7.307, 3.373], [7.209, 10.977, 4.747], [1.538, 12.925, 12.938], [2.188, 8.534, 1.276], [11.999, 11.771, 13.353], [8.496, 9.626, 6.402], [4.964, 10.384, 7.565], [2.918, 3.435, 10.082], [7.671, 4.753, 7.405], [12.221, 7.373, 7.004], [7.583, 13.372, 5.278], [6.189, 9.01, 1.652], [11.346, 5.252, 13.16], [1.463, 1.503, 8.272], [10.911, 10.038, 4.26], [7.509, 3.249, 12.767], [1.623, 9.973, 6.1], [6.124, 5.195, 13.486], [0.573, 9.401, 8.241], [11.513, 12.469, 1.439], [1.617, 2.201, 13.515], [12.751, 2.749, 1.438], [9.824, 2.252, 3.487], [2.83, 2.595, 5.201], [1.812, 11.217, 9.491], [14.229, 11.509, 3.4], [6.41, 11.517, 0.031], [11.787, 4.936, 2.271]], "Se": [[13.62, 6.366, 1.623], [2.739, 0.833, 0.965], [11.096, 0.56, 6.757], [11.556, 5.336, 10.811], [5.208, 6.252, 9.286], [8.557, 12.084, 13.426], [4.378, 8.149, 0.296], [1.306, 10.609, 12.31], [13.254, 12.55, 9.909], [7.373, 13.459, 7.668], [2.651, 12.494, 7.625], [8.213, 2.715, 6.31], [2.399, 13.965, 10.892], [12.893, 10.766, 7.67], [10.594, 1.668, 1.283], [6.596, 2.778, 10.554], [8.971, 10.9, 3.089], [12.561, 4.666, 4.52], [7.472, 1.921, 3.066], [3.934, 9.926, 9.704], [6.027, 1.785, 13.967], [9.917, 2.374, 9.44], [13.044, 5.29, 7.898], [10.107, 13.228, 10.542], [1.044, 3.211, 6.652], [4.892, 12.523, 12.707], [13.789, 2.163, 9.587], [12.64, 3.221, 13.346], [12.265, 8.573, 12.971], [6.861, 8.931, 7.998], [1.782, 3.633, 3.307], [10.559, 8.003, 8.62], [6.065, 13.113, 1.834], [12.902, 0.517, 4.031]], "Te": [[4.947, 13.904, 4.94], [8.04, 5.366, 1.274], [10.184, 7.586, 3.585], [2.211, 11.086, 2.006], [13.306, 13.743, 12.214], [2.735, 4.474, 0.01], [1.812, 14.208, 4.626], [4.088, 5.139, 5.854], [5.043, 0.944, 7.368], [9.578, 11.766, 7.488], [5.999, 5.019, 3.673], [0.485, 7.981, 4.699], [6.416, 7.743, 4.061], [2.422, 6.934, 11.83], [7.32, 7.255, 12.34], [6.179, 12.42, 10.508]]}}, "structure_relaxed_by_dft": {"cubic_cell_side_angstrom": 14.321, "positions_angstrom": {"As": [[3.513, 8.536, 6.678], [7.647, 0.544, 1.052], [4.253, 5.128, 11.288], [8.155, 13.548, 11.906], [3.713, 2.776, 2.148], [8.566, 4.27, 9.833], [11.795, 9.556, 9.603], [13.913, 6.151, 9.989], [9.615, 10.819, 9.888], [3.449, 1.824, 11.84], [10.896, 0.224, 4.359], [13.757, 13.7, 2.064], [5.473, 4.233, 8.087], [4.137, 8.998, 4.343], [13.974, 10.343, 14.233], [13.636, 6.671, 13.5], [10.63, 2.926, 7.077], [12.385, 10.508, 2.368], [10.787, 5.887, 5.328], [0.551, 13.637, 7.157], [0.636, 4.039, 10.993], [8.159, 8.109, 0.481], [2.617, 7.311, 3.383], [7.143, 11.111, 4.773], [1.517, 13.191, 13.092], [2.179, 8.693, 1.375], [12.1, 11.891, 13.534], [8.455, 9.688, 6.356], [4.913, 10.357, 7.6], [2.876, 3.435, 10.006], [7.803, 4.828, 7.457], [12.231, 7.34, 6.804], [7.665, 13.443, 5.47], [6.163, 9.222, 1.694], [11.462, 5.526, 13.146], [1.386, 1.399, 8.432], [10.816, 10.043, 4.257], [7.629, 3.319, 12.861], [1.587, 10.017, 6.127], [6.216, 5.304, 13.526], [0.562, 9.307, 8.238], [11.549, 12.711, 1.507], [1.692, 2.369, 13.554], [12.769, 2.743, 1.121], [9.863, 2.365, 3.449], [2.637, 2.339, 5.292], [1.765, 11.105, 9.579], [14.196, 11.767, 3.586], [6.403, 11.514, 0.111], [12.008, 4.971, 2.083]], "Se": [[13.917, 6.346, 1.557], [2.798, 0.924, 0.886], [11.163, 0.588, 6.72], [11.556, 5.976, 10.843], [5.255, 6.285, 9.399], [8.583, 11.751, 13.55], [4.371, 8.336, 0.345], [1.43, 10.847, 12.618], [13.3, 12.507, 10.064], [7.337, 13.534, 7.859], [2.588, 12.499, 7.788], [8.305, 2.724, 6.44], [2.496, 14.029, 11.012], [12.872, 10.623, 7.731], [10.503, 1.897, 1.163], [6.836, 2.748, 10.624], [8.927, 11.02, 3.11], [12.623, 4.553, 4.36], [7.543, 1.801, 3.114], [3.942, 9.921, 9.78], [6.095, 1.906, 14.077], [10.278, 2.646, 9.445], [13.2, 5.365, 7.815], [10.162, 13.045, 10.674], [0.866, 3.013, 6.724], [4.958, 12.532, 12.792], [13.847, 2.123, 9.785], [12.482, 3.342, 13.095], [12.557, 8.802, 13.065], [6.863, 8.961, 8.008], [1.757, 3.471, 3.38], [10.417, 7.915, 8.323], [6.075, 13.216, 1.837], [13.072, 1.015, 3.727]], "Te": [[4.999, 13.77, 5.089], [8.018, 5.591, 1.25], [10.376, 7.565, 3.329], [2.142, 11.232, 2.24], [13.347, 13.837, 12.241], [2.989, 4.494, 0.184], [1.805, 14.079, 4.868], [4.131, 4.998, 5.92], [5.148, 0.896, 7.438], [9.618, 11.795, 7.469], [5.926, 4.979, 3.785], [0.438, 8.079, 4.632], [6.455, 7.715, 4.079], [2.275, 6.601, 12.105], [7.338, 7.437, 12.388], [6.26, 12.252, 10.631]]}}, "run_times": ["melt and quench on a learned NEP in LAMMPS, and an anneal on PET-MAD-S 1.6, 6 runs (100 atoms): 1,156 to 1,671 s each on 4 vCPUs (AMD EPYC).", "r²SCAN+rVV10 relaxation in VASP, 6 runs (100 atoms): 584 to 1,285 s each on 16 vCPUs (AMD EPYC, Intel Xeon).", "r²SCAN response to a field in VASP, 4 runs (100 atoms): 1,845 to 3,624 s each on 16 vCPUs (AMD EPYC, Intel Xeon).", "r²SCAN+rVV10 force constants in VASP, 3 runs (100 atoms): 563 to 852 s each on 16 vCPUs (AMD EPYC, Intel Xeon).", "r²SCAN+rVV10 elastic constants in VASP, 6 runs (100 atoms): 692 to 1,816 s each on 16 vCPUs (AMD EPYC, Intel Xeon).", "HSE06 levels in VASP, 4 runs (100 atoms): 200 to 360 s each on 16 vCPUs (AMD EPYC).", "r²SCAN optical spectrum in VASP, 4 runs (100 atoms): 407 to 754 s each on 16 vCPUs (AMD EPYC, Intel Xeon)."]}